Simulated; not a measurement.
{"formula": "Ni3Te2Se4", "space_group": "C2/m", "property": "relaxed structure and formation energy", "method": {"name": "r²SCAN", "program": "dft", "known_error": "On magnetic metals in our tests, it missed measured formation enthalpies by 0.08 eV per atom and volumes by 2% on average. Its competing phases and elements may have used any of our builds. Put on one zero, their energies agreed within 0.13 meV per atom in nine of ten, but about one magnetic run in fifty ended in another state."}, "notes": ["A learned potential took the relaxation's first steps, and DFT finished it. No distortion of lower symmetry was looked for, except any that an order of spins or orbitals brings, so the crystal may be unstable against one.", "The values with spin–orbit coupling rest on a further run, with no atom moved and the spins started along c. All the others leave it out.", "The hull is built from a list of measured and predicted phases of these elements, in the same method. Most of those were relaxed by a learned potential and then loosely by DFT, which in a few left the potential's cell as it was.", "In our tests the cohesive energies of 22 transition metals missed by 0.4 eV per atom on average, and a compound carries its elements' errors in proportion.", "The states at the Fermi level are averaged over about 0.1 eV.", "A label such as Ni1 counts that element's sites, in the structure's order.", "The formation energy is relative to ferromagnetic fcc Ni, trigonal Te and trigonal Se.", "Our list of phases has no other structure of this formula, so none was compared.", "Without a U, r²SCAN can turn an insulating sulfide or selenide with moments into a metal, as r²SCAN did GaV₄S₈ in our tests, though most such metals had no gap in HSE06 either.", "r²SCAN can give a metal moments that are too large, or that the real one lacks, and can choose the wrong order."], "structure": {"cell": {"a": 18.99, "b": 3.717, "c": 4.999, "beta": 89.78}, "sites": [["Ni", "2a", 0, 0, 0], ["Ni", "4i", 0.3468, 0, 0.4716], ["Te", "4i", 0.2117, 0, 0.2526], ["Se", "4i", 0.1185, 0, 0.8097], ["Se", "4i", 0.4609, 0, 0.695]], "relaxed_in": "r²SCAN", "before_relaxation": {"source": "a calculated one from the Open Quantum Materials Database", "space_group": "C2/m", "cell": {"a": 18.853, "b": 3.73, "c": 4.975, "beta": 90.08}, "sites": [["Ni", "2a", 0, 0, 0], ["Ni", "4i", 0.3468, 0, 0.48], ["Te", "4i", 0.214, 0, 0.2487], ["Se", "4i", 0.1165, 0, 0.7957], ["Se", "4i", 0.4599, 0, 0.7109]]}}, "values": {"formation_energy_eV_per_atom": -0.268, "energy_above_hull_meV_per_atom": 24, "cohesive_energy_eV_per_atom": 3.45, "band_gap_eV": 0.0, "states_at_fermi_level_per_eV_per_atom": 0.35, "unenhanced_sommerfeld_coefficient_mJ_per_K2_per_mol_of_atoms": 0.81, "density_g_per_cm3": 7.03, "volume_Å3_per_atom": 19.6, "magnetic_order": "antiferromagnetic", "kind_of_order_is_decided_in_this_method": true, "net_moment_μB_per_formula_unit": 0.0, "formation_energy_with_spin_orbit_eV_per_atom": -0.265, "band_gap_with_spin_orbit_eV": 0.0, "states_at_fermi_level_with_spin_orbit_per_eV_per_atom": 0.35, "dimensions_of_bonding": 3, "is_polar": false, "nearest_neighbours_Å": {"Ni–Se": 2.42, "Ni–Te": 2.56}, "neighbours": {"Ni1": "6 Se (2 at 2.44 and 4 at 2.52 Å) [NiSe₆ octahedron, angles 85 to 95°]", "Ni2": "3 Se (2 at 2.42 and 1 at 2.44 Å) and 3 Te (2 at 2.56 and 1 at 2.79 Å) [NiSe₃Te₃ octahedron, angles 79 to 100°]", "Te": "3 Ni (2 at 2.56 and 1 at 2.79 Å) and 1 Se at 2.84 Å", "Se1": "3 Ni (2 at 2.42 and 1 at 2.44 Å) and 1 Te at 2.84 Å", "Se2": "3 Ni (1 at 2.44 and 2 at 2.52 Å) and 1 Se at 2.45 Å"}, "shortest_distances_of_other_pairs_Å": {"Ni–Ni": 3.72}, "lowest_mixture_of_other_formulas": [{"formula": "NiSe2", "space_group": "Pa-3", "share_of_atoms": 0.667, "formation_energy_eV_per_atom": -0.325, "structure_is_from": "the Materials Project"}, {"formula": "NiTe2", "space_group": "P-3m1", "share_of_atoms": 0.333, "formation_energy_eV_per_atom": -0.225, "structure_is_from": "the Materials Project"}], "energy_above_that_mixture_meV_per_atom": 24}, "notes_on_the_results": {"notes": ["Through its 6 Se, Ni1 shares edges with 2 Ni, and corners with 8 Ni (Ni–Se–Ni 118 to 123°). Through its 3 Se, Ni2 shares corners with 6 Ni (Ni–Se–Ni 100 to 123°). That count leaves out Te.", "The relaxed crystal is itself among the listed phases, one from OQMD."]}, "run_times": {"relaxation_and_ground_state": ["The learned potential PET-OMat, first guess at the structure, which DFT may not use (9 atoms): 11 s on 4 vCPUs (Intel Xeon).", "r²SCAN single point, 2 runs (9 atoms): 17 s (288 k-points, light settings) and 24 s (48 k-points, spin-polarised) on 4 vCPUs (AMD EPYC).", "r²SCAN single point, 18 runs (spin-polarised): from 11 s (9 atoms, 288 k-points, light settings) to 4.9 min (36 atoms, 96 k-points, light settings) on 16 vCPUs (AMD EPYC), summing to 16 min.", "r²SCAN relaxation, 3 runs (spin-polarised, 6 steps): from 30 s (9 atoms, 240 k-points) to 60 s (18 atoms, 120 k-points) on 16 vCPUs (AMD EPYC), summing to 2.3 min.", "r²SCAN single point with band energies (18 atoms, 320 k-points, bands at 204 k-points, spin-polarised): 1.9 min on 16 vCPUs (AMD EPYC).", "r²SCAN single point with density of states (18 atoms, 60 k-points, 480-point k-mesh for the density of states, spin-polarised): 41 s on 16 vCPUs (AMD EPYC).", "r²SCAN+SOC single point with density of states (18 atoms, 60 k-points, 480-point k-mesh for the density of states): 2.8 min on 16 vCPUs (AMD EPYC).", "Together these used 6.5 vCPU-hours."]}}